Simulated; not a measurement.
{"formula": "Pd3CrSe4", "space_group": "P-43m", "property": "magnetic ground state among collinear orders", "method": {"name": "r²SCAN", "program": "dft", "known_error": "On metals of V to Ni other than oxides and halides in our tests, it told rightly whether a magnet has a net moment or is an antiferromagnet in 82 of 96, made strong magnets' net moments 14% too large on average, and gave moments to 13 of 22 that have no magnetic order. Its competing phases and elements may have used any of our builds. Put on one zero, their energies agreed within 0.13 meV per atom in nine of ten, but about one magnetic run in fifty ended in another state."}, "notes": ["The moments are spins alone, and a site's is that within a sphere whose radius is about 0.4 of its atom's shortest bond.", "Plain r²SCAN's moments in the antiferromagnetic metals that we tested were about right where the measured ones are large, but 1 to 2 μB too high where those are about 2 μB or less. Plain r²SCAN also gives moments, small or large, to many metals that have no magnetic order.", "Without a U, r²SCAN can turn an insulating sulfide or selenide with moments into a metal, as r²SCAN did GaV₄S₈ in our tests, though most such metals had no gap in HSE06 either."], "caution": "Some of these results are doubtful; see the notes after them.", "values": {"magnetic_order": "antiferromagnetic", "kind_of_order_is_decided_in_this_method": false, "net_moment_μB_per_formula_unit": 0.0, "site_moments_μB": {"Cr": [0.52, -0.52], "Se": [0.04, -0.04]}}, "structure": {"cell": {"a": 5.796}, "sites": [["Pd", "3c", 0, 0.5, 0.5], ["Cr", "1b", 0.5, 0.5, 0.5], ["Se", "4e", 0.2683, 0.2683, 0.2683]], "relaxed_in": "r²SCAN", "starting_structure": "a calculated one from the Alexandria database"}, "ground_state": {"method": "r²SCAN", "program": "dft", "energy_above_hull_meV_per_atom": 207}, "notes_on_the_results": {"notes": ["The magnetic order is undecided, since the lowest states are too close to rank with confidence. The values are for one of them. Spins are opposed in all of the Cr–Cr pairs at 5.80 Å and in none at 8.20 Å. The spins form alternating (111) layers, 3.3 Å apart. Only some starts reach its moments, and DFT often gives such a metal moments that the real one lacks, so this one's may not be real.", "This is the lowest state found from ten collinear starts. With the full k-points, and relaxed only where that promised a gain, this state lies 0.5 meV per Cr below the state without moments. Relaxing this order promised next to no gain, so its structure is the one to which the parallel start relaxed."]}}